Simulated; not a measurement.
{"formula": "Cs4Rb2SbAs", "space_group": "P-6m2", "property": "band gap", "method": {"name": "HSE06, without phonons or spin–orbit coupling, but for the values that name the coupling", "program": "dft", "known_error": "In our tests on 27 semiconductors to which it gave under 1 eV, HSE06 missed the measured gap by 0.2 eV on average."}, "notes": ["The change that spin–orbit coupling makes to the gap is from HSE06 made self-consistent with it."], "structure": {"cell": {"a": 6.219, "c": 11.519}, "sites": [["Cs", "2g", 0, 0, 0.3376], ["Cs", "2h", "1/3", "2/3", 0.1718], ["Rb", "1e", "2/3", "1/3", 0], ["Rb", "1f", "2/3", "1/3", 0.5], ["Sb", "1a", 0, 0, 0], ["As", "1d", "1/3", "2/3", 0.5]], "relaxed_in": "r²SCAN+rVV10", "starting_structure": "a calculated one from the Open Quantum Materials Database"}, "values": {"band_gap_eV": 0.56, "gap_type": "indirect", "valence_top_at": "M", "conduction_bottom_at": "Γ", "least_direct_gap_eV": 0.81, "least_direct_gap_at": "Γ", "band_gap_with_spin_orbit_eV": 0.53, "least_direct_gap_with_spin_orbit_eV": 0.67}, "ground_state": {"method": "r²SCAN+rVV10", "program": "dft", "energy_above_hull_meV_per_atom": 16, "band_gap_eV": 0.27, "band_gap_with_spin_orbit_eV": 0.26, "magnetic_order": "none"}, "run_times": {"this_property": ["HSE06 single point with band energies, 3 runs (8 atoms): from 13 s (18 k-points, bands at 1 k-point) to 49 s (75 k-points, bands at 5 k-points) on 16 vCPUs, summing to 1.7 min.", "HSE06+SOC single point with band energies (8 atoms, 18 k-points, bands at 1 k-point): 52 s on 16 vCPUs (AMD EPYC).", "Together these used 41 vCPU-minutes."]}}